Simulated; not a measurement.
{"formula": "Mn2HfGe4O12", "space_group": "P4/nbm", "property": "orbital make-up of the electronic states", "method": {"name": "r²SCAN+U (U = 1.7 eV on Mn), with Löwdin's projections of the states", "program": "our DFT code", "known_error": "In our tests on eleven compounds of Cr to Ni, VASP's U, which acts on other orbitals than our DFT code's, gave the d states 1 to 9 points more of the valence edge, in one made the lowest empty state another band's, and moved the d states' centre up by up to 0.4 eV and the anion's p down by up to 0.6 in the five where those were compared, while another choice of orbitals often changes a share by 10 to 60% of itself."}, "notes": ["Our DFT code projects the states on free atoms' orbitals, made orthogonal by Löwdin's method, and our own script averages over energy, so counts and shares are approximate.", "A shell's centre is the mean energy of the middle 80% of its filled states, over all its element's atoms, and its marks are the means around their 10% and 90% points. Its count includes its share of the bonds, so a formally empty shell has one too.", "What a shell has below the lowest energy that is counted, as in the 2s bands of N, O and F, is left out, so its count can be short.", "Energies are from the valence-band top, and states are counted down to −12 eV, or −17 for Ge 4s. A shell may have gaps between its marks, so its centre is a mean and needn't be a level. Weight in a distant band can pull a mark far out, and the centre too.", "The U lowers the filled states of the shell that it acts on and raises the empty ones, so these figures depend on its size.", "The shares of the highest filled and the lowest empty state are means over any states that are degenerate with them. Those within 0.3 eV can differ, since a flatter band nearby can outweigh that state.", "These states are calculated without spin–orbit coupling, which would split Hf 5d.", "The remaining notes are on the crystal's structure and ground state.", "In our tests on oxides of divalent Mn or Ni, the gap in r²SCAN with a U was mostly too narrow, by up to 1.8 eV.", "r²SCAN+U can choose the wrong magnetic order, or give one to a crystal that really has none."], "caution": "Some of these results are doubtful; see the notes after them.", "structure": {"origin_choice": 2, "cell": {"a": 9.665, "c": 4.861}, "sites": [["Mn", "4e", 0, 0, 0], ["Hf", "2a", 0.25, 0.25, 0], ["Ge", "8l", 0.5156, 0.25, 0.5], ["O", "8m", 0.126, 0.874, 0.337], ["O", "16n", 0.074, 0.1687, 0.2365]], "relaxed_in": "r²SCAN+U (U = 1.7 eV on Mn)", "starting_structure": "a guess, made by putting other elements into another crystal's structure, and relaxing or resizing it with learned potentials"}, "values": {"filled_shells": {"Mn 3d": {"electrons_per_atom": 5.2, "centre_eV": -2.47, "lower_mark_eV": -5.0, "upper_mark_eV": -0.5}, "Hf 5d": {"electrons_per_atom": 1.6, "centre_eV": -5.08, "lower_mark_eV": -7.4, "upper_mark_eV": -3.0}, "Ge 4s": {"electrons_per_atom": 0.5, "centre_eV": -8.98, "lower_mark_eV": -10.0, "upper_mark_eV": -6.4}, "Ge 4p": {"electrons_per_atom": 1.0, "centre_eV": -5.94, "lower_mark_eV": -7.7, "upper_mark_eV": -3.7}, "O 2p": {"electrons_per_atom": 5.1, "centre_eV": -4.21, "lower_mark_eV": -7.3, "upper_mark_eV": -2.1}}, "shares_within_0.3_eV_of_the_valence_band_top_percent": {"Mn 3d": 55, "O 2p": 36, "Ge 4p": 2, "Hf 5d": 1, "Ge 4s": 1, "the rest": 5}, "shares_within_0.3_eV_of_the_conduction_band_bottom_percent": {"Ge 4s": 30, "O 2p": 13, "Ge 4p": 2, "Mn 3d": 1, "the rest": 54}, "shares_of_the_highest_filled_state_percent": {"Mn 3d": 55, "O 2p": 39, "Ge 4p": 2, "the rest": 4}, "shares_of_the_lowest_empty_state_percent": {"Ge 4s": 30, "O 2p": 10, "Mn 3d": 1, "Ge 4p": 1, "the rest": 58}}, "ground_state": {"method": "r²SCAN+U", "program": "our DFT code", "energy_above_hull_meV_per_atom": 0, "magnetic_order": "antiferromagnetic"}, "notes_on_the_results": {"notes": ["The rest of the states lies in shells that aren't named, such as most elements' outer s, or in no orbital, as between the atoms. At the conduction-band bottom it is so large that the named shells are a poor description. Most metals' empty p shells aren't projected on, so their neighbours' counts and shares take in part of that weight."]}, "run_times": {"this_property": ["Our DFT code, r²SCAN+U single point with density of states (38 atoms, 45 k-points, 432-point k-mesh for the density of states, spin-polarised): 4.8 min on 16 vCPUs (Intel Xeon)."]}}